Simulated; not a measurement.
{"property": "how strain changes a hop's barrier", "host": "fcc Au", "formula": "Au", "defect": "Cu on a site of Au paired with a vacancy of Au", "symbol": "Cu_Au–v_Au", "method": "Plane-wave PAW DFT, in a supercell of 108 sites with 4×4×4 k-points, Methfessel–Paxton smearing of 0.2 eV and the defect's own symmetry, at 0 K and without vibrations, dispersion or spin–orbit coupling. The starts are the lowest form and the highest saddle of the lowest path for long-range travel that a search with elastic bands had found in r²SCAN, without strain and with an older build. That path keeps the vacancy within 4.2 Å of the guest. PBEsol relaxed the atoms to 0.005 eV/Å without strain, and to 0.01 at each strain of the series. The saddle, to twice those forces, came from a minimum-mode search on 2×2×2 k-points that tested its curvature and order once but not its ends, and was mostly followed by relaxations across that mode and our own Newton steps along it. r²SCAN and RPBE each moved the atoms again, without strain. Each method has its own lattice and elastic constants, and its cutoff's middle is 390 eV in PBEsol, 450 eV in r²SCAN and 390 eV in RPBE. Each relaxed cell was searched for lower electronic states of that symmetry. A strained one starts from the unstrained structure and magnetic order, so another form may come lower under strain. Dipoles come from the stress less the perfect supercell's, averaged over the defect's own symmetry.", "known_error": "This kind missed its check against measurements. The main methods missed five measured migration volumes, all small and four of them in metals, by 93% of their mean size on average, and one in its sign. PBEsol came within 15% on average of ten activation volumes of diffusion in Cu, Ag, Au and Al, but those are mostly the vacancy's formation. Five interstitials' anisotropies at rest in bcc metals came within 4% on average, though four were measured only as one range. No compound or saddle's anisotropy was checked. The k-mesh suits the barrier and the migration volume, in which its error mostly cancels, but is coarse for each state's own relaxation volume and dipole. ", "definitions": "Strain and stress are positive in tension. The conventional cell's a lies along x and its b in the plane of x and y, and tensors are listed as xx, yy, zz, yz, xz and xy. The elastic dipole is minus the formation energy's slope in the strain, with the atoms' chemical potentials fixed. The relaxation volume is that energy's slope in the pressure, where 1 Å³ is 6.24 meV/GPa. It's the crystal's change of volume at a fixed number of sites. An atom's listed neighbours are only its nearest, and may leave out bonds that are over about a tenth longer. So these volumes and the series leave out the new site that a vacancy's atom may take elsewhere, which its formation volume and enthalpy would include. The barrier is the saddle's energy over the lowest form's, which needn't lie beside it, and leaves out the defect's formation. The migration dipole is the saddle's less the mean over the lowest form's orientations, and a positive migration volume means that pressure raises the barrier. Under biaxial strain the crystal is a film on the named plane with a free face, and under uniaxial stress a bar along the named direction with free sides, both by linear elasticity. Slopes are for the printed orientation under each equivalent plane or direction. The series takes at each sign the one that lowers the energy most, as if the defect could turn, and does so for the form and the saddle separately, so it gives the easiest copy of this hop, which needn't be enough for long-range travel. The barrier's slopes hold only while a strain splits the lowest form's orientations by less than kT.", "notes": ["Another saddle on the path lay within 0.15 eV of this one, and could become the highest under strain.", "Another form lay within 0.15 eV of the lowest, and could fall below it under strain.", "Another path's top lay within 0.15 eV of this saddle, and could come lower under strain."], "host_crystal": {"space_group": "Fm-3m", "a_b_c_Å": {"PBEsol": [4.083, 4.083, 4.083], "r²SCAN": [4.124, 4.124, 4.124], "RPBE": [4.198, 4.198, 4.198]}, "volume_per_atom_Å3": {"PBEsol": 17.01, "r²SCAN": 17.54, "RPBE": 18.5}, "bulk_modulus_GPa": {"PBEsol": 175, "r²SCAN": 154, "RPBE": 121}, "elastic_constants_in_PBEsol_GPa": {"C11": 193, "C12": 166, "C44": 34}}, "lowest_form": {"structure_in_PBEsol": {"point_group_within_0.04_Å": "4mm", "in_words": "One Cu has 12 Au at 2.82 to 2.86 Å, and lies on a site of Au, which in the perfect crystal has 12 neighbours at a mean 2.89 Å. A site of Au, which in the perfect crystal has 12 neighbours at a mean 2.89 Å, is empty, with 12 Au at 2.81 to 2.83 Å from its middle.", "nearest_atoms_Å": ["Cu 2.02 0.00 0.00", "Au -2.01 1.99 1.99", "Au -2.01 -1.99 1.99", "Au -2.01 1.99 -1.99", "Au -2.01 -1.99 -1.99", "Au 0.01 1.97 0.00", "Au 0.01 0.00 1.97", "Au 2.04 1.99 1.99", "Au 0.01 -1.97 0.00", "Au 2.04 -1.99 1.99", "Au 0.01 0.00 -1.97", "Au 2.04 1.99 -1.99", "Au 2.04 -1.99 -1.99", "Au -4.02 2.00 0.00", "Au -4.02 0.00 2.00", "Au -4.02 -2.00 0.00", "Au -4.02 0.00 -2.00", "Au 4.06 2.00 0.00", "Au 4.06 0.00 2.00", "Au 4.06 -2.00 0.00"]}, "Bader_charges_and_volumes_in_PBEsol": "Cu +0.40 e and 11.6 Å³", "elastic_dipole_eV": {"PBEsol": [-12.6, -12.5, -12.5, 0.0, 0.0, 0.0], "r²SCAN": [-12.6, -12.5, -12.5, 0.0, 0.0, 0.0], "RPBE": [-9.9, -9.8, -9.8, 0.0, 0.0, 0.0]}, "relaxation_volume_Å3": {"PBEsol": -11.5, "r²SCAN": -13.0, "RPBE": -13.0}}, "saddle": {"structure_in_PBEsol": {"point_group_within_0.04_Å": "mmm", "in_words": "One Cu lies between the sites, with 4 Au at 2.54 Å. A site of Au, which in the perfect crystal has 12 neighbours at a mean 2.89 Å, is empty, with 11 Au at 2.73 to 2.92 Å from its middle. A second has the same distances.", "nearest_atoms_Å": ["Cu 0.00 0.00 0.00", "Au 1.01 -1.01 2.10", "Au -1.01 1.01 2.10", "Au 1.01 -1.01 -2.10", "Au -1.01 1.01 -2.10", "Au -2.93 0.93 0.00", "Au -0.93 2.93 0.00", "Au 2.93 -0.93 0.00", "Au 0.93 -2.93 0.00", "Au 3.01 3.01 0.00", "Au -3.01 -3.01 0.00", "Au -3.02 -1.02 2.02", "Au 1.02 3.02 2.02", "Au 3.02 1.02 2.02", "Au -1.02 -3.02 2.02", "Au -3.02 -1.02 -2.02", "Au 1.02 3.02 -2.02", "Au 3.02 1.02 -2.02", "Au -1.02 -3.02 -2.02"]}, "Bader_charges_and_volumes_in_PBEsol": "Cu +0.38 e and 14.0 Å³"}, "hop": {"largest_moves_between_its_ends": "Cu by (2.1, 2.1, 0.0) Å", "barrier_eV": {"PBEsol": 0.62, "r²SCAN": 0.51, "RPBE": 0.49}, "migration_dipole_eV": {"PBEsol": [1.9, 1.9, 5.8, 0.0, 0.0, 0.4], "r²SCAN": [1.7, 1.7, 4.9, 0.0, 0.0, 0.4], "RPBE": [1.5, 1.5, 4.5, 0.0, 0.0, 0.4]}, "migration_volume_Å3": {"PBEsol": 2.9, "r²SCAN": 2.9, "RPBE": 3.3}, "slopes_of_the_barrier": {"meV_per_%_of_biaxial_strain": {"(1 1 1), (1 1 -1)": {"PBEsol": -13, "r²SCAN": -8, "RPBE": -7}, "(1 -1 -1), (1 -1 1)": {"PBEsol": -27, "r²SCAN": -22, "RPBE": -21}}, "meV_per_%_of_strain_under_uniaxial_stress": {"[1 0 0], [0 1 0]": {"PBEsol": 17, "r²SCAN": 14, "RPBE": 13}, "[0 0 1]": {"PBEsol": -40, "r²SCAN": -33, "RPBE": -31}}}, "classical_rates_with_an_assumed_prefactor_of_1e13_per_s": {"at_400_°C": {"log10_of_hops_per_s": {"PBEsol": 8.4, "r²SCAN": 9.1, "RPBE": 9.3}, "factor_at_1_GPa_of_pressure": {"PBEsol": 0.73, "r²SCAN": 0.73, "RPBE": 0.7}, "range_of_the_methods_in_decades": 0.9}}}, "agreement_of_the_methods": "Each of the defect's volumes and slopes has 3 methods. Of the 7 that aren't close to zero, they agree on every sign, and their range is a median 20% of the largest size.", "series_in_PBEsol": {"hydrostatic_pressure": {"volume_change_%": [-1.5, 0.0, 1.5], "pressure_GPa": [2.75, 0.0, -2.5], "lowest_form": {"mean_distance_from_Cu_to_its_12_nearest_Au_Å": [2.818, 2.831, 2.845], "mean_distance_from_an_empty_site_of_Au_to_its_neighbours_Å": [2.809, 2.825, 2.842]}, "saddle": {"mean_distance_from_Cu_to_its_4_nearest_Au_Å": [2.524, 2.536, 2.549], "mean_distance_from_an_empty_site_of_Au_to_its_neighbours_less_any_that_has_left_its_site_Å": [2.831, 2.846, 2.862]}, "barrier_eV": [0.667, 0.618, 0.572]}, "biaxial_strain_on_(1 1 1)_unless_another_is_named": {"strain_%": [-2.0, -1.0, 0.0, 1.0, 2.0], "stress_GPa": [-4.1, -1.83, 0.0, 1.45, 2.59], "volume_change_per_unit_strain": 0.62, "lowest_form": {"mean_distance_from_Cu_to_its_12_nearest_Au_Å": [2.819, 2.826, 2.831, 2.837, 2.843], "mean_distance_from_an_empty_site_of_Au_to_its_neighbours_Å": [2.81, 2.818, 2.825, 2.832, 2.838]}, "saddle": {"plane": ["(1 1 1)", "(1 1 1)", null, "(1 -1 -1)", "(1 -1 -1)"], "mean_distance_from_Cu_to_its_4_nearest_Au_Å": [2.526, 2.531, 2.536, 2.542, 2.548], "mean_distance_from_an_empty_site_of_Au_to_its_neighbours_less_any_that_has_left_its_site_Å": [2.831, 2.839, 2.846, 2.852, 2.856]}, "barrier_eV": [0.651, 0.634, 0.618, 0.597, 0.586]}, "uniaxial_stress_along_[1 0 0]_unless_another_is_named": {"strain_%": [-1.0, 0.0, 1.0], "stress_GPa": [-0.35, 0.0, 0.42], "volume_change_per_unit_strain": 0.07, "lowest_form": {"direction": ["[1 0 0]", null, "[0 1 0]"], "mean_distance_from_Cu_to_its_12_nearest_Au_Å": [2.83, 2.831, 2.832], "mean_distance_from_an_empty_site_of_Au_to_its_neighbours_Å": [2.824, 2.825, 2.826]}, "saddle": {"direction": ["[1 0 0]", null, "[0 0 1]"], "mean_distance_from_Cu_to_its_4_nearest_Au_Å": [2.54, 2.536, 2.546], "mean_distance_from_an_empty_site_of_Au_to_its_neighbours_less_any_that_has_left_its_site_Å": [2.845, 2.846, 2.847]}, "barrier_eV": [0.604, 0.618, 0.58]}}, "run_times": ["PBEsol relaxation and search for lower states of the perfect supercell, in the DFT code (108 atoms): 73 s on 32 vCPUs (AMD EPYC).", "PBEsol relaxation and search for lower states, in the DFT code (107 atoms): 234 s on 32 vCPUs (AMD EPYC).", "PBEsol relaxations and searches for lower states under strain of the perfect supercell, in the DFT code, 6 runs (108 atoms): 198 to 465 s each on 32 vCPUs (AMD EPYC).", "PBEsol relaxations and searches for lower states under strain, in the DFT code, 3 runs (107 atoms): 369 to 1,836 s each on 32 vCPUs (AMD EPYC, Intel Xeon).", "PBEsol saddle search, in the DFT code (107 atoms): 522 s on 32 vCPUs (Intel Xeon).", "PBEsol saddle search and search for lower states, in the DFT code (107 atoms): 332 s on 32 vCPUs (AMD EPYC 9755).", "PBEsol saddle searches and searches for lower states under strain, in the DFT code, 3 runs (107 atoms): 652 to 1,528 s each on 32 vCPUs (AMD EPYC 9755, Intel Xeon).", "r²SCAN relaxation and search for lower states of the perfect supercell, in the DFT code (108 atoms): 88 s on 32 vCPUs (AMD EPYC).", "r²SCAN relaxation and search for lower states, in the DFT code (107 atoms): 352 s on 32 vCPUs (AMD EPYC).", "r²SCAN saddle search and search for lower states, in the DFT code (107 atoms): 580 s on 32 vCPUs (Intel Xeon).", "RPBE relaxation and search for lower states of the perfect supercell, in the DFT code (108 atoms): 39 s on 32 vCPUs (AMD EPYC).", "RPBE relaxation and search for lower states, in the DFT code (107 atoms): 185 s on 32 vCPUs (Intel Xeon).", "RPBE saddle search and search for lower states, in the DFT code (107 atoms): 125 s on 32 vCPUs (AMD EPYC)."]}